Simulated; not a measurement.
{"formula": "K3SmAc2S6", "space_group": "C2/m", "property": "orbital make-up of the electronic states", "method": {"name": "r²SCAN+rVV10, with Löwdin's projections of the states", "program": "our DFT code", "known_error": "In our tests on 61 crystals, our DFT code and VASP agreed within 0.05 eV on a centre and 1 point on a share nine times in ten, but another choice of orbitals often changes a share by 10 to 60% of itself, and typically moves a centre by 0.1 eV, or by 0.3 for an early metal's d and 0.7 for a metal's p."}, "notes": ["Our DFT code projects the states on free atoms' orbitals, made orthogonal by Löwdin's method, and our own script averages over energy, so counts and shares are approximate.", "A shell's centre is the mean energy of the middle 80% of its filled states, over all its element's atoms, and its marks are the means around their 10% and 90% points. Its count includes its share of the bonds, so a formally empty shell has one too.", "Energies are from the valence-band top, and states are counted down to −12 eV, or −17 for K 3p, Sm 5d, Ac 6d and S 3p. A shell may have gaps between its marks, so its centre is a mean and needn't be a level. Weight in a distant band can pull a mark far out, and the centre too.", "The shares of the highest filled and the lowest empty state are means over any states that are degenerate with them. Those within 0.3 eV can differ, since a flatter band nearby can outweigh that state.", "The rest of the states lies in shells that aren't named, such as most elements' outer s, or in no orbital, as between the atoms. Most metals' empty p shells aren't projected on, so their neighbours' counts and shares take in part of that weight.", "The d shells of Sm and Ac are wide enough to take in part of the neighbours' states, so their weight in the filled states can be too high.", "The f shell of Ac is empty in the free atom, so its count is mixed in from other states, and its weight in the filled states depends much on the projection.", "The values leave out spin–orbit coupling.", "The remaining notes are on the crystal's structure and ground state.", "Sm is calculated as trivalent, with its 4f electrons held in the core, so their moment and levels are left out. Its PAW file is pslibrary's, regenerated with an added f projector that was set by agreement with VASP.", "Sm's empty 4f level may really lie below the conduction band, and narrow the gap.", "The gap in r²SCAN+rVV10 is usually too narrow, unless a real 4f level lies inside it.", "The ground state's values with spin–orbit coupling are our DFT code's without it, plus the changes that VASP finds in r²SCAN, since our DFT code can't add it with our PAW files that hold 4f electrons in the core."], "structure": {"cell": {"a": 19.17, "b": 4.307, "c": 8.841, "beta": 105.15}, "sites": [["K", "2a", 0, 0, 0], ["K", "4i", 0.3336, 0, 0.6667], ["Sm", "2c", 0, 0, 0.5], ["Ac", "4i", 0.3358, 0, 0.1718], ["S", "4i", 0.1531, 0, 0.5912], ["S", "4i", 0.1732, 0, 0.067], ["S", "4i", 0.4958, 0, 0.2833]], "relaxed_in": "r²SCAN+rVV10", "starting_structure": "a calculated one from the Alexandria database"}, "values": {"filled_shells": {"K 3p": {"electrons_per_atom": 6.0, "centre_eV": -12.42, "lower_mark_eV": -12.6, "upper_mark_eV": -12.3}, "Sm 5d": {"electrons_per_atom": 1.7, "centre_eV": null, "lower_mark_eV": null, "upper_mark_eV": -0.7}, "Ac 6d": {"electrons_per_atom": 1.8, "centre_eV": null, "lower_mark_eV": null, "upper_mark_eV": -0.7}, "Ac 5f": {"electrons_per_atom": 0.5, "centre_eV": -1.7, "lower_mark_eV": -10.0, "upper_mark_eV": -0.2}, "S 3p": {"electrons_per_atom": 4.9, "centre_eV": -0.97, "lower_mark_eV": -1.9, "upper_mark_eV": -0.2}}, "shares_within_0.3_eV_of_the_valence_band_top_percent": {"S 3p": 91, "Ac 5f": 4, "Ac 6d": 1, "the rest": 3}, "shares_within_0.3_eV_of_the_conduction_band_bottom_percent": {"Ac 6d": 41, "Sm 5d": 33, "S 3p": 9, "Ac 5f": 1, "the rest": 16}, "shares_of_the_highest_filled_state_percent": {"S 3p": 92, "Ac 5f": 6, "the rest": 2}, "shares_of_the_lowest_empty_state_percent": {"Ac 6d": 44, "Sm 5d": 33, "S 3p": 7, "the rest": 16}}, "ground_state": {"method": "r²SCAN+rVV10", "program": "our DFT code", "energy_above_hull_meV_per_atom": 12, "magnetic_order_without_4f_moments": "none"}, "notes_on_the_results": {"notes": ["Part of Sm 5d lies far down, among the s bands, which pull its lower mark down to −10.3 eV, and can pull its centre too, which comes out at −2.22 eV, so neither is given as a value.", "Part of Ac 6d lies far down, among the s bands, which pull its lower mark down to −10.9 eV, and can pull its centre too, which comes out at −2.89 eV, so neither is given as a value.", "The highest energy at which K 3p holds most of the states is −12.26 eV, and the next band begins 1.05 eV above that."]}, "run_times": {"this_property": ["Our DFT code, r²SCAN+rVV10 single point with density of states (12 atoms, 108 k-points, 1,183-point k-mesh for the density of states): 2.0 min on 16 vCPUs (Intel Xeon)."]}}